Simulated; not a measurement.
{"formula": "Mn2RhS4", "space_group": "P4_122", "property": "orbital make-up of the electronic states", "method": {"name": "r²SCAN, with Löwdin's projections of the states", "program": "our DFT code", "known_error": "In our tests on 61 crystals, our DFT code and VASP agreed within 0.05 eV on a centre and 1 point on a share nine times in ten, but another choice of orbitals often changes a share by 10 to 60% of itself, and typically moves a centre by 0.1 eV, or by 0.3 for an early metal's d and 0.7 for a metal's p."}, "notes": ["Our DFT code projects the states on free atoms' orbitals, made orthogonal by Löwdin's method, and our own script averages over energy, so counts and shares are approximate.", "A shell's centre is the mean energy of the middle 80% of its filled states, over all its element's atoms, and its marks are the means around their 10% and 90% points. Its count includes its share of the bonds, so a formally empty shell has one too.", "Energies are from the valence-band top, and states are counted down to −12 eV, or −17 for S 3p. A shell may have gaps between its marks, so its centre is a mean and needn't be a level. Weight in a distant band can pull a mark far out, and the centre too.", "The shares of the highest filled and the lowest empty state are means over any states that are degenerate with them. Those within 0.3 eV can differ, since a flatter band nearby can outweigh that state.", "The rest of the states lies in shells that aren't named, such as most elements' outer s, or in no orbital, as between the atoms. Most metals' empty p shells aren't projected on, so their neighbours' counts and shares take in part of that weight.", "The remaining notes are on the crystal's structure and ground state.", "r²SCAN can choose the wrong magnetic order, or give one to a crystal that really has none."], "caution": "The crystal's structure or ground state is in some doubt; see the notes after the results.", "structure": {"cell": {"a": 7.167, "c": 9.957}, "sites": [["Mn", "4a", 0, 0.2474, 0], ["Mn", "4c", 0.2566, 0.2566, 0.375], ["Rh", "4b", 0.5, 0.2485, 0], ["S", "8d", 0.0177, 0.2577, 0.7586], ["S", "8d", 0.2579, 0.4747, 0.9876]], "relaxed_in": "r²SCAN", "starting_structure": "a calculated one from the Alexandria database"}, "values": {"filled_shells": {"Mn 3d": {"electrons_per_atom": 5.3, "centre_eV": -3.13, "lower_mark_eV": -4.9, "upper_mark_eV": -1.2}, "Rh 4d": {"electrons_per_atom": 7.8, "centre_eV": -2.78, "lower_mark_eV": -5.4, "upper_mark_eV": -0.9}, "S 3p": {"electrons_per_atom": 4.7, "centre_eV": -3.62, "lower_mark_eV": -5.7, "upper_mark_eV": -1.0}}, "shares_within_0.3_eV_of_the_valence_band_top_percent": {"S 3p": 51, "Mn 3d": 31, "Rh 4d": 12, "the rest": 5}, "shares_within_0.3_eV_of_the_conduction_band_bottom_percent": {"S 3p": 48, "Mn 3d": 35, "Rh 4d": 9, "the rest": 7}, "shares_of_the_highest_filled_state_percent": {"S 3p": 52, "Mn 3d": 32, "Rh 4d": 10, "the rest": 5}, "shares_of_the_lowest_empty_state_percent": {"S 3p": 40, "Mn 3d": 34, "Rh 4d": 14, "the rest": 12}}, "ground_state": {"method": "r²SCAN", "program": "our DFT code", "energy_above_hull_meV_per_atom": 30, "magnetic_order": "antiferromagnetic", "kind_of_order_is_decided_in_this_method": false}, "notes_on_the_results": {"notes": ["The remaining notes are on the crystal's structure and ground state.", "The magnetic order is undecided, since the lowest states are too close to rank with confidence.", "In its magnetic order, a distortion shifts atoms by up to 0.10 Å, which is averaged out in the structure that is given.", "Without a U, the gap in r²SCAN of a compound with moments on an open d shell can be several times too narrow."]}, "run_times": {"this_property": ["Our DFT code, r²SCAN single point with density of states (56 atoms, 3×3×3 k-mesh, 6×6×6 k-mesh for the density of states, spin-polarised): 23 min on 16 vCPUs (Intel Xeon)."]}}